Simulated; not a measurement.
{"formula": "ZrCu2Al2", "space_group": "I4/mmm", "property": "Bader charges", "method": {"name": "r²SCAN, with Bader's analysis of the density", "program": "our DFT code", "known_error": "In our tests on over 100 crystals, our DFT code's and VASP's mean charges of an element differed by 0.01 e in the median, and by about 0.3 e at most, in perchlorates, where our DFT code's match a calculation with all the electrons."}, "notes": ["A Bader charge is not an oxidation state: in a salt it's usually smaller, and in an alloy it also counts how the atoms share the space.", "Our own script averages the atoms' charges, and gives any maximum of the density on a bond between two like atoms of a non-metal or metalloid to those atoms.", "Electrons between the atoms, as in an electride, count as an atom's unless the density has a maximum there."], "structure": {"cell": {"a": 3.904, "c": 10.217}, "sites": [["Zr", "2a", 0, 0, 0], ["Cu", "4e", 0, 0, 0.3893], ["Al", "4d", 0, 0.5, 0.25]], "relaxed_in": "r²SCAN", "starting_structure": "a calculated one from the Alexandria database"}, "values": {"mean_charges_e": {"Zr": 1.61, "Cu": -2.21, "Al": 1.4}, "mean_basin_volumes_Å3": {"Zr": 15.6, "Cu": 22.3, "Al": 8.8}}, "ground_state": {"method": "r²SCAN", "program": "our DFT code", "energy_above_hull_meV_per_atom": 96, "magnetic_order": "none"}, "run_times": {"this_property": ["Our DFT code, r²SCAN single point with Bader charges (5 atoms, 1,125 k-points): 26 s on 4 vCPUs (Intel Xeon)."]}}